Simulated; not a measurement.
{"formula": "La2Ge", "space_group": "P-62m", "property": "Bader charges", "method": {"name": "r²SCAN, with Bader's analysis of the density", "program": "our DFT code", "known_error": "In our tests on over 100 crystals, our DFT code's and VASP's mean charges of an element differed by 0.01 e in the median, and by about 0.3 e at most, in perchlorates, where our DFT code's match a calculation with all the electrons."}, "notes": ["Sites are numbered by element in the order of the structure's list, and are given only where an element's atoms differ by 0.05 e or more.", "A Bader charge is not an oxidation state: in a salt it's usually smaller, and in an alloy it also counts how the atoms share the space.", "Our own script averages the atoms' charges, and gives any maximum of the density on a bond between two like atoms of a non-metal or metalloid to those atoms.", "Electrons between the atoms, as in an electride, count as an atom's unless the density has a maximum there.", "The remaining notes are on the crystal's structure and ground state.", "r²SCAN can give a metal moments that are too large, or that the real one lacks, and can choose the wrong order."], "values": {"mean_charges_e": {"La": 0.98, "Ge": -1.96}, "charges_of_unlike_sites_e": {"La1": 1.03, "La2": 0.93, "Ge1": -2.0, "Ge2": -1.93}, "mean_basin_volumes_Å3": {"La": 28.4, "Ge": 35.6}}, "structure": {"cell": {"a": 8.391, "c": 4.546}, "sites": [["La", "3f", 0.41, 0, 0], ["La", "3g", 0.741, 0, 0.5], ["Ge", "1a", 0, 0, 0], ["Ge", "2d", "1/3", "2/3", 0.5]], "relaxed_in": "r²SCAN", "starting_structure": "a calculated one from the Open Quantum Materials Database"}, "ground_state": {"method": "r²SCAN", "program": "our DFT code", "energy_above_hull_meV_per_atom": 24, "magnetic_order": "ferromagnetic"}, "run_times": {"this_property": ["Our DFT code, r²SCAN single point with Bader charges (9 atoms, 432 k-points, spin-polarised): 3.5 min on 4 vCPUs (AMD EPYC)."]}}